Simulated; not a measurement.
{"formula": "SrCuBe2F8", "space_group": "C2/m", "property": "band gap", "method": {"name": "HSE06, without phonons or spin–orbit coupling", "program": "dft", "known_error": "In our tests on 44 magnetic insulators of 3d metals, HSE06 missed the measured gap, mostly an edge of absorption, by 0.7 eV on average, and was usually too wide."}, "notes": ["The least direct gap is taken within one spin.", "Excitations within a partly filled d shell can absorb light far below this gap.", "Coordinates of k are in the reciprocal axes of the conventional cell.", "The remaining notes are on the crystal's structure and ground state.", "r²SCAN can choose the wrong magnetic order, or give one to a crystal that really has none."], "caution": "The crystal's structure or ground state is in some doubt; see the notes after the results.", "values": {"band_gap_eV": 4.8, "gap_type": "indirect, but nearly direct", "valence_top_at": "zone-boundary point k = (1, 0, −0.5)", "conduction_bottom_at": "zone-boundary point k = (1, 0, 0)", "least_direct_gap_eV": 4.82, "least_direct_gap_at": "zone-boundary point k = (1, 0, −0.5)", "sizes_of_the_largest_moments_within_atomic_spheres_μB": {"Cu": 0.83}}, "structure": {"cell": {"a": 7.714, "b": 5.305, "c": 7.35, "beta": 95.98}, "sites": [["Sr", "2a", 0, 0, 0], ["Cu", "2c", 0, 0, 0.5], ["Be", "4i", 0.3753, 0, 0.7243], ["F", "4i", 0.2403, 0, 0.5541], ["F", "4i", 0.3026, 0, 0.913], ["F", "8j", 0.0129, 0.2574, 0.2824]], "relaxed_in": "r²SCAN", "starting_structure": "a calculated one from the Alexandria database"}, "ground_state": {"method": "r²SCAN", "program": "dft", "energy_above_hull_meV_per_atom": 44, "band_gap_eV": 1.41, "magnetic_order": "ferromagnetic", "kind_of_order_is_decided_in_this_method": false}, "notes_on_the_results": {"notes": ["Both edges belong to the minority spin.", "The remaining notes are on the crystal's structure and ground state.", "The magnetic order is undecided, since the lowest states are too close to rank with confidence.", "The gap depends on the order: in r²SCAN and on the same k-points, another state, with opposed spins and no net moment, has a gap that is 0.10 eV wider."]}, "run_times": {"this_property": ["HSE06 single point with band energies (12 atoms, 48 k-points, bands at 6 k-points, spin-polarised): 31 s on 16 vCPUs (Intel Xeon)."]}}